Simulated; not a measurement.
{"formula": "Ba2RhPdBi4", "space_group": "Amm2", "property": "relaxed structure and formation energy", "method": {"name": "r²SCAN+rVV10", "program": "dft", "known_error": "On compounds with a large volume per atom in our tests, it missed measured formation enthalpies by 0.06 eV per atom and volumes by 1.7% on average. Its competing phases and elements may have used one too. Put on one zero, their energies agreed within 0.13 meV per atom in nine of ten, but about one magnetic run in fifty ended in another state."}, "notes": ["A learned potential took the relaxation's first steps, and DFT finished it. No distortion of lower symmetry was looked for, except any that an order of spins or orbitals brings, so the crystal may be unstable against one.", "The values with spin–orbit coupling rest on a further run, with no atom moved. All the others leave it out. In our tests on four compounds of Pb, formation energies lay 0.12 eV per atom below measured enthalpies on average without the coupling, and 0.03 below with it.", "The hull is built from a list of measured and predicted phases of these elements, in the same method. Most of those were relaxed by a learned potential and then loosely by DFT, which in a few left the potential's cell as it was.", "In our tests the cohesive energies of 22 transition metals missed by 0.4 eV per atom on average, and a compound carries its elements' errors in proportion.", "Without spin–orbit coupling, which lowers free atoms of Tl, Pb, Bi and Po, the cohesive energy is too high.", "The states at the Fermi level are averaged over about 0.1 eV.", "A label such as Ba1 counts that element's sites, in the structure's order.", "Our list of phases has no other structure of this formula, so none was compared."], "values": {"formation_energy_eV_per_atom": -0.724, "energy_above_hull_meV_per_atom": 0, "cohesive_energy_eV_per_atom": 3.84, "band_gap_eV": 0.0, "states_at_fermi_level_per_eV_per_atom": 0.39, "unenhanced_sommerfeld_coefficient_mJ_per_K2_per_mol_of_atoms": 0.92, "density_g_per_cm3": 9.12, "volume_Å3_per_atom": 30.04, "magnetic_order": "none", "formation_energy_with_spin_orbit_eV_per_atom": -0.701, "band_gap_with_spin_orbit_eV": 0.0, "states_at_fermi_level_with_spin_orbit_per_eV_per_atom": 0.38, "dimensions_of_bonding": 3, "is_polar": true, "nearest_neighbours_Å": {"Rh–Bi": 2.65, "Pd–Bi": 2.71, "Ba–Bi": 3.67}, "neighbours": {"Ba1": "10 Bi at 3.69 to 3.93 Å, 4 Pd at 3.83 Å and 1 Rh at 3.91 Å", "Ba2": "10 Bi at 3.67 to 3.81 Å and 4 Rh at 3.87 Å", "Rh": "5 Bi (1 at 2.65, 2 at 2.74 and 2 at 2.76 Å) and 5 Ba (4 at 3.87 and 1 at 3.91 Å)", "Pd": "5 Bi (1 at 2.71, 2 at 2.80 and 2 at 2.82 Å) and 4 Ba at 3.83 Å", "Bi1 and Bi4": "2 Rh at 2.74 to 2.76 Å, 2 Pd at 2.80 to 2.82 Å, 4 Bi at 3.54 Å and 4 Ba at 3.67 to 3.75 Å", "Bi2": "1 Rh at 2.65 Å, 2 Bi at 3.11 Å and 6 Ba (4 at 3.70 and 2 at 3.93 Å)", "Bi3": "1 Pd at 2.71 Å, 2 Bi at 3.11 Å and 6 Ba (4 at 3.74 and 2 at 3.81 Å)"}, "lowest_mixture_of_other_formulas": [{"formula": "BaPdBi2", "space_group": "Cmcm", "share_of_atoms": 0.5, "formation_energy_eV_per_atom": -0.762, "structure_is_by_analogy": true}, {"formula": "BaRhBi2", "space_group": "Cmcm", "share_of_atoms": 0.5, "formation_energy_eV_per_atom": -0.675, "structure_is_from": "Alexandria"}], "energy_above_that_mixture_meV_per_atom": -5}, "structure": {"cell": {"a": 5.046, "b": 4.958, "c": 19.21}, "sites": [["Ba", "2a", 0, 0, 0], ["Ba", "2b", 0.5, 0, 0.2146], ["Rh", "2a", 0, 0, 0.7967], ["Pd", "2b", 0.5, 0, 0.4231], ["Bi", "2a", 0, 0, 0.3577], ["Bi", "2a", 0, 0, 0.6586], ["Bi", "2b", 0.5, 0, 0.5639], ["Bi", "2b", 0.5, 0, 0.8553]], "relaxed_in": "r²SCAN+rVV10", "before_relaxation": {"source": "a calculated one from the Open Quantum Materials Database", "space_group": "Amm2", "cell": {"a": 5.133, "b": 5.011, "c": 19.454}, "sites": [["Ba", "2a", 0, 0, 0], ["Ba", "2b", 0.5, 0, 0.2149], ["Rh", "2a", 0, 0, 0.7951], ["Pd", "2b", 0.5, 0, 0.4222], ["Bi", "2a", 0, 0, 0.3574], ["Bi", "2a", 0, 0, 0.6571], ["Bi", "2b", 0.5, 0, 0.5627], ["Bi", "2b", 0.5, 0, 0.8536]]}}, "notes_on_the_results": {"notes": ["The formation energy is relative to bcc Ba, fcc Rh, fcc Pd (ferromagnetic in r²SCAN+rVV10, unlike the real metal; the moments lower that metal by about 10 meV per Pd atom) and rhombohedral Bi.", "No lower state came from starting with parallel or opposed spins."]}, "run_times": {"relaxation_and_ground_state": ["The learned potential PET-MAD, first guess at the structure, which DFT may not use (8 atoms): 10 s on 4 vCPUs (Intel Xeon).", "r²SCAN+rVV10 single point, 5 runs (8 atoms): from 17 s (192 k-points, light settings) to 21 s (200 k-points, light settings) on 4 vCPUs (AMD EPYC), summing to 94 s.", "r²SCAN+rVV10 single point, 7 runs: from 10 s (8 atoms, 189 k-points, spin-polarised, light settings) to 34 s (16 atoms, 96 k-points, spin-polarised, light settings) on 16 vCPUs (AMD EPYC), summing to 2.6 min.", "r²SCAN+rVV10 relaxation (8 atoms, 160 k-points, 5 steps): 21 s on 16 vCPUs (AMD EPYC).", "r²SCAN+rVV10 single point with band energies (8 atoms, 216 k-points, bands at 202 k-points): 24 s on 16 vCPUs (AMD EPYC).", "r²SCAN+rVV10 single point with density of states (8 atoms, 72 k-points, 576-point k-mesh for the density of states): 16 s on 16 vCPUs (AMD EPYC).", "r²SCAN+rVV10+SOC single point with density of states (8 atoms, 72 k-points, 576-point k-mesh for the density of states): 42 s on 16 vCPUs (AMD EPYC).", "Together these used 76 vCPU-minutes."]}}